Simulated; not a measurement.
{"formula": "CsMgCrCl6", "space_group": "P312", "property": "electric field gradients and quadrupole couplings", "method": {"name": "r²SCAN+U+rVV10 (U = 1 eV on Cr)", "program": "dft", "known_error": "In our tests on 74 crystals, none a known magnet or with a U, 83 quadrupole couplings lay typically 10% from the measured ones, but small ones can be far off, and in four salts with nearly degenerate d orbitals Fe's Mössbauer splittings were mostly 1.6 to 3 times too large."}, "notes": ["The gradients are for atoms at rest. Vzz is the tensor's principal value of largest size. A coupling is the size of eQVzz/h, for the isotope's tabulated quadrupole moment Q (Stone, IAEA, INDC(NDS)-0833, 2021).", "The gradients are those of the magnetic state, whose order, uneven filling of the orbitals or slight distortion can give a site a gradient or an asymmetry that the structure's symmetry forbids. Where it makes a site's atoms differ, the largest is given. An NQR line leaves out the hyperfine field of that order, which would split it.", "The remaining notes are on the crystal's structure and ground state.", "In our tests on five chlorides and bromides, the gap in r²SCAN with a U was up to 1.5 eV too narrow.", "r²SCAN+U+rVV10 can choose the wrong magnetic order, or give one to a crystal that really has none."], "caution": "The crystal's structure or ground state is in some doubt; see the notes after the results.", "structure": {"cell": {"a": 6.27, "c": 7.805}, "sites": [["Cs", "1a", 0, 0, 0], ["Mg", "1d", "1/3", "2/3", 0.5], ["Cr", "1f", "2/3", "1/3", 0.5], ["Cl", "6l", 0.3721, 0.0153, 0.3246]], "relaxed_in": "r²SCAN+U+rVV10 (U = 1 eV on Cr)", "starting_structure": "a calculated one from the Alexandria database"}, "values": {"sites": {"Cs": {"Vzz_1e21_V_per_m2": -9.1, "asymmetry": 0.0, "isotope": "133Cs", "quadrupole_coupling_size_MHz": 0.754, "highest_NQR_line_MHz": 0.162}, "Mg": {"Vzz_1e21_V_per_m2": 0.2, "asymmetry": 0.0, "isotope": "25Mg", "quadrupole_coupling_size_MHz": 0.966, "highest_NQR_line_MHz": 0.29}, "Cr": {"Vzz_1e21_V_per_m2": 0.093, "asymmetry": 0.0, "isotope": "53Cr", "quadrupole_coupling_size_MHz": 0.339, "highest_NQR_line_MHz": 0.169}, "Cl": {"Vzz_1e21_V_per_m2": 10.5, "asymmetry": 0.7, "Vzz_axis": "towards a neighbouring Cr", "isotope": "35Cl", "quadrupole_coupling_size_MHz": 20.7, "highest_NQR_line_MHz": 11.2}}}, "ground_state": {"method": "r²SCAN+U+rVV10", "program": "dft", "energy_above_hull_meV_per_atom": 37, "magnetic_order": "ferromagnetic", "kind_of_order_is_decided_in_this_method": false}, "notes_on_the_results": {"notes": ["By Löwdin's projections, Cl's p orbital along the axis of Vzz holds 1.73 electrons, and the two across it 1.91 each on average. These counts move charge from anions to cations, so they compare only between sites with like neighbours, and to about 0.03 electron. In our tests an imbalance of under 0.2 electron followed the gradient poorly.", "The remaining notes are on the crystal's structure and ground state.", "The magnetic order is undecided, since the lowest states are too close to rank with confidence."]}, "run_times": {"this_property": ["r²SCAN+U+rVV10 single point with electric field gradients (9 atoms, 192 k-points, spin-polarised): 27 s on 16 vCPUs (Intel Xeon).", "r²SCAN+U+rVV10 single point (9 atoms, 192 k-points, spin-polarised): 26 s on 16 vCPUs (Intel Xeon).", "Together these used 14 vCPU-minutes."]}}